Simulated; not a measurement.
{"formula": "Sr2Pt4GaAs3", "space_group": "P-4m2", "property": "plasma frequency and Fermi velocity", "method": {"name": "r²SCAN", "program": "The DFT code and BoltzTraP2 26.3.1", "known_error": "In our tests on 28 metals, its plasma frequencies missed the measured ones by 13% in the median and were mostly too high, most of all in the magnets Fe and FeSn, at 1.7 and 2.6 times the measured."}, "notes": ["BoltzTraP2 interpolated the bands from 270 irreducible k-points. The sums over the Fermi surface are at 300 K, without spin–orbit coupling. The plasma frequency is Drude's, unscreened. All electrons are taken to have one mean free path λ, which isn't calculated. Correlations that make electrons heavier are left out."], "structure": {"cell": {"a": 4.427, "c": 10.123}, "sites": [["Sr", "2g", 0, 0.5, 0.249], ["Pt", "1a", 0, 0, 0], ["Pt", "1b", 0.5, 0.5, 0], ["Pt", "2g", 0, 0.5, 0.6222], ["Ga", "1c", 0.5, 0.5, 0.5], ["As", "1d", 0, 0, 0.5], ["As", "2g", 0, 0.5, 0.8709]], "relaxed_in": "r²SCAN", "starting_structure": "a calculated one from the Alexandria database"}, "values": {"plasma_frequency_eV": 4.19, "rms_fermi_velocity_1e5_m_per_s": 4.8, "resistivity_times_mean_free_path_1e-16_ohm_m2": 14.6, "lowest_plasma_frequency_eV": 2.54, "highest_plasma_frequency_eV": 4.8, "resistivity_times_mean_free_path_along_best_axis_1e-16_ohm_m2": 11.3, "resistivity_times_mean_free_path_along_worst_axis_1e-16_ohm_m2": 35.7}, "ground_state": {"method": "r²SCAN", "program": "dft", "energy_above_hull_meV_per_atom": 102, "magnetic_order": "none"}, "notes_on_the_results": {"notes": ["The plasma frequency is 4.80 eV in the ab plane and 2.54 along c, with a root mean square of 4.19. On their own k-mesh, these sums have 0.58 states per eV and atom at the Fermi level.", "The resistivity times λ is 11.3 × 10⁻¹⁶ Ω m² in the ab plane and 35.7 along c, with a harmonic mean of 14.6."]}, "run_times": {"this_property": ["r²SCAN single point with band energies (10 atoms, 256 k-points, bands at 50 k-points): 49 s on 4 vCPUs (Intel Xeon).", "r²SCAN single point with band energies, 4 runs (10 atoms, 256 k-points): from 14 s (bands at 115 k-points) to 35 s (bands at 320 k-points) on 16 vCPUs, summing to 1.7 min.", "BoltzTraP2, band interpolation and Boltzmann transport, 3 runs (10 atoms, 6 bands): from 4 s (50 irreducible k-points) to 5 s (270 irreducible k-points) on 4 vCPUs (AMD EPYC), summing to 13 s.", "Together these used 31 vCPU-minutes."]}}